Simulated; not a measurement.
{"stack": "amorphous Al₂O₃ between TaN(001) electrodes with 4.8 more O per nm²", "model": "The clean cell has 327 atoms and an area of 126 Å², with sides of 11.2 and 11.2 Å. It repeats the electrode and the oxide with no vacuum, so it's a shorted capacitor with two interfaces, whose outer planes of metal are 19.5 Å apart. The electrode is 5 atomic planes of stoichiometric rock-salt TaN(001). It has r²SCAN's lattice. The oxide has 6 O atoms beyond its formula for each interface. So thin a glass lies partly in layers along the electrodes. In r²SCAN this glass's bands lie about 0.4 eV higher in its middle than near its faces, which a charged defect feels, and which the given edges average out. The learned potential PET-MAD melted the oxide and cooled it over 19 ps to its bulk's density, with springs that kept the electrode whole and the layers from mixing. r²SCAN took the lowest of 3 such stacks, tried 28 local disturbances on it (none of the last round lowered it by over 0.06 eV), and relaxed its atoms and period. It is one model, and a real interface has many structures. A barrier comes from a straight line through the oxide's inner potentials, extended towards the metal, though in a glass they can bend. ", "method": "Plane-wave PAW DFT, with waves that fade out about a cutoff of 510 eV and end at 561, a shifted 2×2×1 k-mesh and 0.2 eV of Gaussian smearing, extrapolated to none. The meta-GGA r²SCAN relaxed all the atoms. The screened hybrid HSE06, the meta-GGA LAK and the GGA PBEsol are single points on its structures. Each functional's last run had a search for lower electronic states, and a free spin unless a note says otherwise. A hybrid gives the oxide the widest gap of these, and is the least suited to the metal. The edges of amorphous Al₂O₃ are the mean highest filled and lowest empty levels of 6 bulk cells of about 110 atoms. They lie in its bands' tails, lack spin–orbit coupling, and in HSE06 scatter by 0.16 and 0.10 eV. Learned potentials quenched those cells, which were picked from more for a low energy and a wide gap, and DFT relaxed them. The edges are lined up by the potential at the oxide's inner atoms, and followed along its slope to 2 Å from the metal's outer plane.", "known_errors": "Against 10 measured barriers for electrons, in stacks with stoichiometric interfaces, HSE06 was 1.34 eV off on average (42% of their size), mostly too low. That failed our check, as it did no better between like cases than predicting no change. Against 8 measured barriers for electrons, in stacks with oxidised interfaces, HSE06 was 0.80 eV off on average (25% of their size), mostly too low. That failed our check, as it did no better between like cases than predicting no change. A defect's shift of the barrier had the measured sign in 9 of 9 cases in HSE06, as a median over sites, though 7 of those medians were under 0.1 eV. No formation energy or size of a shift was checked.", "barriers_from_the_fermi_level_eV": {"interface 1": {"electrons": {"HSE06": 1.53, "LAK": 1.2, "r²SCAN": 1.21, "PBEsol": 0.76}, "holes": {"HSE06": 3.91, "LAK": 3.28, "r²SCAN": 3.16, "PBEsol": 2.86}}, "interface 2": {"electrons": {"HSE06": 2.1, "LAK": 1.76}, "holes": {"HSE06": 3.34, "LAK": 2.72}}}, "rise_of_an_electron's_energy_towards_interface_2_eV_per_nm": {"HSE06": {"amorphous Al₂O₃": 0.37}, "LAK": {"amorphous Al₂O₃": 0.36}, "r²SCAN": {"amorphous Al₂O₃": 0.36}, "PBEsol": {"amorphous Al₂O₃": 0.35}}, "bader_electrons_gained_by_the_electrode_per_nm2_of_interface": {"HSE06": -5.47, "LAK": -5.55, "r²SCAN": -5.35, "PBEsol": -5.06}, "states_at_the_fermi_level_per_eV_and_oxide_atom_by_distance_from_interface_1": {"HSE06": {"3 Å": 0.009, "5 Å": 0.0, "7 Å": 0.0, "10 Å": 0.0, "12 Å": 0.0, "15 Å": 0.0, "17 Å": 0.01}, "LAK": {"3 Å": 0.012, "5 Å": 0.0, "7 Å": 0.0, "10 Å": 0.0, "12 Å": 0.0, "15 Å": 0.0, "17 Å": 0.012}, "r²SCAN": {"3 Å": 0.014, "5 Å": 0.0, "7 Å": 0.0, "10 Å": 0.0, "12 Å": 0.0, "15 Å": 0.0, "17 Å": 0.014}, "PBEsol": {"3 Å": 0.019, "5 Å": 0.0, "7 Å": 0.0, "10 Å": 0.0, "12 Å": 0.0, "15 Å": 0.0, "17 Å": 0.018}}, "bonds_from_the_electrode_to_the_oxide_in_r²SCAN": {"interface 1": {"N–Al": {"per_nm2": 0.8, "mean_angstrom": 1.98}, "Ta–O": {"per_nm2": 10.3, "mean_angstrom": 1.95}}, "interface 2": {"Ta–O": {"per_nm2": 10.3, "mean_angstrom": 1.95}}}, "structure_in_r²SCAN": {"lattice_angstrom": [[11.209, 0.0, 0.0], [0.0, 11.209, 0.0], [0.498, 0.653, 28.363]], "atoms_angstrom": ["N 7.48 10.60 0.11", "N 8.27 6.14 0.05", "N 5.53 7.93 0.04", "N 3.11 9.63 0.07", "Ta 7.71 8.35 0.10", "Ta 5.28 10.14 0.12", "N 9.17 1.95 0.14", "N 6.64 3.67 0.10", "N 3.88 5.37 0.08", "N 1.28 6.97 -0.24", "N -1.31 8.83 0.00", "Ta 8.80 4.00 -0.36", "Ta 6.19 5.86 -0.21", "Ta 3.36 7.51 -0.14", "Ta 0.95 9.15 0.11", "N 4.89 1.12 -0.11", "N 2.34 2.77 0.11", "N -0.40 4.52 0.08", "Ta 6.92 1.47 -0.06", "Ta 4.42 3.25 -0.25", "Ta 1.76 4.88 -0.27", "Ta -0.81 6.82 -0.05", "N 0.65 0.16 0.09", "Ta 2.86 0.55 0.11", "Ta 0.07 2.33 -0.06", "Ta -1.53 -0.25 0.21", "N 7.99 8.41 2.36", "N 5.11 9.95 2.43", "Ta 7.22 10.48 2.24", "N 8.71 4.08 2.27", "N 5.94 5.83 2.01", "N 3.52 7.48 2.25", "N 0.94 9.36 2.42", "Ta 8.12 6.23 2.24", "Ta 5.80 7.94 2.17", "Ta 3.02 9.61 2.26", "N 7.05 1.53 2.21", "N 4.55 3.13 2.04", "N 1.71 5.04 2.09", "N -0.85 6.64 2.24", "Ta 9.30 1.92 2.31", "Ta 6.54 3.80 2.29", "Ta 3.85 5.26 2.27", "Ta 1.29 7.21 2.01", "Ta -1.11 8.88 2.17", "N 2.64 0.67 2.24", "N 0.29 2.34 2.10", "Ta 4.88 0.92 2.14", "Ta 2.39 2.92 2.30", "Ta -0.32 4.38 2.29", "N -1.81 -0.26 2.41", "Ta 0.35 0.22 2.21", "N 7.58 10.49 4.39", "N 8.34 6.37 4.47", "N 5.58 7.89 4.42", "N 3.18 9.85 4.43", "Ta 7.68 8.40 4.49", "Ta 5.36 10.10 4.61", "N 8.98 2.05 4.46", "N 6.44 3.51 4.44", "N 3.99 5.46 4.47", "N 1.37 7.00 4.26", "N -1.22 8.86 4.43", "Ta 8.54 4.22 4.58", "Ta 6.19 5.76 4.27", "Ta 3.40 7.63 4.52", "Ta 1.05 9.16 4.62", "N 4.79 1.06 4.47", "N 2.11 2.77 4.59", "N -0.43 4.52 4.42", "Ta 6.93 1.33 4.46", "Ta 4.27 3.24 4.26", "Ta 1.85 4.87 4.33", "Ta -0.72 6.72 4.63", "N 0.62 0.13 4.49", "Ta 2.68 0.76 4.32", "Ta -0.01 2.31 4.32", "Ta -1.54 -0.10 4.54", "N 7.85 8.35 6.71", "N 5.03 10.19 6.82", "Ta 7.19 10.51 6.56", "N 8.82 3.93 6.71", "N 6.00 5.86 6.57", "N 3.44 7.41 6.70", "N 0.90 9.37 6.85", "Ta 8.15 6.08 6.65", "Ta 5.62 8.03 6.68", "Ta 2.98 9.58 6.58", "N 7.04 1.54 6.58", "N 4.48 3.19 6.47", "N 1.76 5.03 6.57", "N -0.97 6.66 6.87", "Ta 9.28 1.76 6.63", "Ta 6.64 3.79 6.58", "Ta 3.89 5.18 6.66", "Ta 1.19 7.14 6.59", "Ta -1.10 8.74 6.62", "N 2.61 0.62 6.67", "N 0.11 2.49 6.57", "Ta 4.83 1.15 6.83", "Ta 2.26 2.85 6.80", "Ta -0.35 4.64 6.59", "N -1.83 -0.43 6.65", "Ta 0.35 0.28 6.71", "N 7.33 10.55 8.73", "N 8.15 6.24 8.87", "N 5.67 7.78 8.97", "N 3.00 9.64 8.78", "Ta 7.68 8.44 9.01", "Ta 5.20 9.95 8.96", "N 9.09 1.90 8.75", "N 6.45 3.63 8.81", "N 4.04 5.35 8.78", "N 1.33 7.03 8.77", "N -1.27 8.82 8.81", "Ta 8.57 4.06 8.87", "Ta 6.14 5.62 9.39", "Ta 3.56 7.54 8.91", "Ta 0.89 9.12 9.13", "N 4.67 0.94 9.01", "N 2.21 2.75 9.05", "N -0.39 4.52 8.75", "Ta 6.81 1.46 8.75", "Ta 4.33 3.18 8.78", "Ta 1.77 4.77 8.79", "Ta -0.77 6.72 9.07", "N 0.49 0.15 8.92", "Ta 2.47 0.71 8.96", "Ta 0.11 2.39 8.92", "Ta -1.54 -0.16 8.75", "O 1.38 1.43 22.17", "Al 3.98 4.55 14.52", "O 3.53 11.06 21.98", "Al 2.55 5.33 16.64", "O 11.80 6.43 19.34", "O 9.60 -2.20 16.47", "O 7.72 2.06 22.95", "Al 7.00 9.93 25.28", "O 4.00 6.10 15.60", "Al 10.23 4.09 24.56", "O 7.66 -0.56 16.57", "Al 6.71 4.66 12.76", "O 2.10 2.61 12.92", "O 7.25 9.31 19.66", "Al 6.05 8.30 13.90", "O 4.79 11.03 16.62", "O 12.28 9.85 22.66", "O -1.06 0.60 22.55", "Al 9.09 6.10 22.58", "O 14.37 8.86 15.79", "O 0.61 9.26 14.65", "O -1.01 3.88 18.68", "O 7.79 11.43 24.68", "O 10.07 5.32 21.26", "Al 2.62 2.16 15.49", "O 5.92 0.66 21.84", "Al 7.93 10.98 14.55", "O 7.91 -0.11 12.77", "O 7.82 6.22 15.61", "O 11.58 11.12 16.68", "Al -0.69 10.07 22.75", "Al 11.81 16.12 21.97", "Al 12.15 9.11 12.72", "Al 4.66 5.35 18.68", "O 5.75 4.88 14.24", "O 3.80 8.33 26.32", "O 9.22 13.51 20.36", "Al 9.61 3.88 12.26", "O 10.64 4.21 15.56", "Al 4.30 10.43 18.28", "O 5.99 4.12 23.96", "O 3.31 4.65 19.71", "O 8.08 5.49 19.27", "O 5.84 4.14 19.40", "O 1.58 7.83 24.33", "O 9.73 11.04 14.97", "Al 11.34 6.94 24.76", "O 5.10 11.16 19.67", "O 13.48 4.12 15.18", "O 3.53 8.14 22.59", "O 4.96 8.78 18.00", "Al 4.54 3.03 23.83", "O 9.98 13.52 24.64", "O 11.14 14.77 22.97", "Al 11.63 0.26 14.88", "O 6.29 2.04 17.57", "Al 5.55 5.55 25.07", "Al 9.95 8.97 14.58", "O 4.54 7.90 12.94", "O 2.75 0.69 10.91", "O 10.00 9.02 21.48", "O 0.86 9.21 10.93", "O 2.27 5.36 26.31", "O 3.09 2.00 19.87", "Al 11.19 13.06 23.31", "Al 6.51 0.78 23.52", "O 4.42 0.97 12.77", "O 5.59 6.69 19.57", "O 7.61 4.24 21.37", "Al 4.69 1.08 10.99", "Al 13.51 4.91 24.50", "O 5.83 7.01 23.82", "O 3.88 5.71 24.38", "Al 4.37 12.37 21.00", "O 11.98 2.00 15.08", "O 3.47 5.08 12.86", "O 11.69 5.25 24.58", "O 8.77 4.74 23.70", "Al 4.51 0.09 25.34", "O 4.27 13.96 14.84", "O 3.96 15.45 17.35", "O 7.74 2.22 26.49", "Al 11.70 4.71 19.06", "Al 6.05 6.00 15.59", "O 6.15 5.33 11.18", "Al 10.00 1.45 18.99", "Al 13.66 11.94 12.76", "Al -0.43 5.97 15.66", "O 11.78 0.31 12.99", "O 11.77 12.50 19.23", "O 3.30 1.03 26.37", "O 10.17 9.19 12.81", "O 7.59 7.70 17.68", "Al 9.22 8.41 25.10", "O 7.69 6.84 21.81", "Al 4.25 7.73 16.65", "O 6.63 2.82 12.88", "Al 3.29 6.80 12.39", "O 2.36 4.93 22.53", "O 10.33 9.78 24.50", "O 6.52 6.35 26.33", "Al 1.45 13.29 20.56", "Al 11.87 5.86 11.91", "Al 6.60 5.47 20.52", "O -1.53 -0.06 10.87", "Al 4.27 9.62 12.43", "O 9.36 2.13 12.62", "O 0.02 2.34 10.82", "Al 9.01 9.67 20.01", "Al 0.09 10.78 25.57", "Al 7.70 1.58 12.12", "Al 6.54 3.70 17.83", "O 12.78 -2.80 20.45", "Al 9.72 11.01 16.90", "O 1.53 7.21 12.71", "O 7.90 9.13 14.55", "Al 2.11 0.01 23.01", "O 1.26 6.52 15.79", "O 3.15 6.83 17.88", "O 15.44 2.79 22.07", "Al 7.69 -2.42 16.33", "O 7.80 8.83 24.05", "Al 8.88 9.88 11.82", "O 2.60 -1.25 12.81", "O 1.54 4.31 17.77", "O 5.61 10.34 24.08", "Al 1.48 8.31 15.88", "Al 4.46 9.73 22.81", "Al 2.97 14.45 18.43", "Al 7.45 3.79 23.04", "O 2.54 1.86 17.25", "Al 10.34 7.93 17.72", "O 1.35 -1.34 26.36", "Al 9.02 15.46 20.17", "Al 11.04 7.64 20.60", "Al 2.49 8.93 25.35", "Al 6.88 8.01 22.82", "Al 6.33 11.91 16.59", "Al 9.74 3.43 16.96", "O -0.03 4.51 12.93", "Al 8.72 12.48 21.71", "Al 6.45 10.51 20.75", "Al 2.08 2.00 25.57", "O -1.66 4.57 26.23", "O 0.58 6.83 22.08", "O 14.09 3.17 24.55", "O 12.06 8.37 17.54", "Al 13.05 7.66 18.87", "O 9.59 -0.31 18.76", "Al 15.59 6.60 22.94", "O 10.03 7.08 14.45", "Al 8.87 12.52 25.53", "Al 3.67 4.36 21.38", "Al 5.45 1.91 13.87", "Al 0.76 3.56 14.29", "Al 8.44 6.41 14.00", "Al 1.75 8.18 22.32", "O 9.93 6.32 17.17", "O 6.64 12.22 14.86", "O 12.28 12.02 24.54", "O 8.18 -0.24 21.07", "Al 6.35 8.07 18.88", "O 7.96 8.77 10.84", "O 5.19 -1.27 13.99", "Al 15.11 -0.82 15.19", "O 6.09 5.47 17.27", "O 4.97 5.50 21.71", "O 2.60 10.43 18.36", "O 3.39 7.31 10.74", "O 5.01 4.20 26.33", "O 5.83 -3.35 15.66", "O 7.06 7.06 13.21", "Al 2.88 3.72 11.78", "O 2.67 0.43 14.77", "O 8.13 15.27 17.07", "Al 12.76 11.70 17.90", "Al 8.09 5.90 17.47", "O 10.55 6.43 10.92", "O 9.88 8.22 19.32", "Al 10.64 1.08 11.86", "O 0.86 2.84 26.45", "O 9.64 1.69 17.25", "O 8.18 9.11 26.43", "O 12.15 3.79 20.52", "O 3.18 10.31 24.36", "O 1.79 4.87 10.90", "O -2.46 3.92 10.75", "O 4.22 2.96 10.87", "O 4.97 -0.95 10.93", "O 8.45 4.86 13.17", "O 6.61 1.33 10.77", "O 5.75 10.66 26.46", "O 9.80 7.16 23.87", "O -0.64 7.57 26.24", "O 5.88 9.14 21.85", "O 10.10 0.42 26.48", "O 5.14 1.52 24.42"]}, "run_times": ["relaxation with r²SCAN (327 atoms): 197 s on 16 vCPUs (AMD EPYC).", "single point with r²SCAN (327 atoms): 877 s on 32 vCPUs (AMD EPYC).", "single point with HSE06 (327 atoms): 200 s on one H200.", "single point with LAK (327 atoms): 797 s on 32 vCPUs (AMD EPYC).", "single point with PBEsol (327 atoms): 501 s on 32 vCPUs (AMD EPYC)."]}